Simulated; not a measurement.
{"formula": "Pd6In2Te", "space_group": "P-62m", "property": "Bader charges", "method": {"name": "r²SCAN, with Bader's analysis of the density", "program": "our DFT code", "known_error": "In our tests on over 100 crystals, our DFT code's and VASP's mean charges of an element differed by 0.01 e in the median, and by about 0.3 e at most, in perchlorates, where our DFT code's match a calculation with all the electrons."}, "notes": ["A Bader charge is not an oxidation state: in a salt it's usually smaller, and in an alloy it also counts how the atoms share the space.", "Our own script averages the atoms' charges, and gives any maximum of the density on a bond between two like atoms of a non-metal or metalloid to those atoms.", "Electrons between the atoms, as in an electride, count as an atom's unless the density has a maximum there.", "The values leave out spin–orbit coupling."], "structure": {"cell": {"a": 7.337, "c": 3.346}, "sites": [["Pd", "3f", 0.2835, 0, 0], ["Pd", "3g", 0.6172, 0, 0.5], ["In", "2c", "1/3", "2/3", 0], ["Te", "1b", 0, 0, 0.5]], "relaxed_in": "r²SCAN", "starting_structure": "a calculated one from the Alexandria database"}, "values": {"mean_charges_e": {"Pd": -0.28, "In": 0.69, "Te": 0.3}, "mean_basin_volumes_Å3": {"Pd": 17.7, "In": 15.8, "Te": 18.3}}, "ground_state": {"method": "r²SCAN", "program": "our DFT code", "energy_above_hull_meV_per_atom": 65, "magnetic_order": "none"}, "run_times": {"this_property": ["Our DFT code, r²SCAN single point with Bader charges (9 atoms, 735 k-points): 22 s on 4 vCPUs (AMD EPYC)."]}}